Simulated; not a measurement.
{"formula": "Ba2Hf3O8", "space_group": "C2/m", "property": "point defect", "of": {"defect": "O vacancy", "site": ["O", "8j", 0.0947, 0.2153, 0.8855]}, "method": {"name": "HSE06 supercell at one k-point, with the atoms held where r²SCAN left them after a search in PBEsol, and corrected for its size", "program": "VASP 6.6.1, with our DFT code for the band gap and the permittivities, and pydefect 0.10.1 for the correction", "known_error": "Seven anion vacancies' levels were 0.5 eV from measured ones on average."}, "notes": ["The remaining notes are on the crystal's structure and ground state.", "The gap in r²SCAN is typically 20 to 30% too narrow, by our tests."], "caution": "Some of these results are doubtful; see the notes after them.", "structure": {"cell": {"a": 12.556, "b": 6.561, "c": 5.521, "beta": 110.33}, "sites": [["Ba", "4i", 0.2811, 0, 0.8343], ["Hf", "2a", 0, 0, 0], ["Hf", "4h", 0, 0.2616, 0.5], ["O", "4i", 0.0907, 0, 0.402], ["O", "4i", 0.3995, 0, 0.5268], ["O", "8j", 0.0947, 0.2153, 0.8855]], "relaxed_in": "r²SCAN", "starting_structure": "a calculated one from the Alexandria database"}, "values": {"host_band_gap_eV": 5.7, "stable_charges": [2, 1, 0, -1], "transition_levels": [{"charges": "+2/+1", "above_valence_band_eV": 3.41, "below_conduction_band_eV": 2.29}, {"charges": "+1/0", "above_valence_band_eV": 4.42, "below_conduction_band_eV": 1.28}, {"charges": "0/-1", "above_valence_band_eV": 5.54, "below_conduction_band_eV": 0.16}]}, "ground_state": {"method": "r²SCAN", "program": "our DFT code", "energy_above_hull_meV_per_atom": 104, "magnetic_order": "none"}, "notes_on_the_results": {"notes": ["Charges from +2 to −2 were calculated, in a supercell of 65 atoms whose images lie 10.2 Å apart. There, at one mean-value k-point, away from Γ, VASP relaxed 13 defect structures with PBEsol, and then, with r²SCAN, the best at each charge that the defect held. A relaxation stops, often at its first step in the second functional, once it is predicted to gain under 4 meV more in the first or 8 meV in the second, and that gain is counted. One that runs out of steps may have up to 50 meV left. The size correction (after Kumagai and Oba) uses a static permittivity of 11.3 to 19.7 by axis. Of three sites it is on the one that is lowest at a charge of +2, by 0.15 and 0.39 eV in PBEsol. Its other charges were started only there, and on another site its levels may differ.", "VASP then ran HSE06 on five of the defect's structures and on the perfect cell, with the atoms held. Those are the states that were stable in r²SCAN or might become so, and the hybrid hasn't tested any other charge. The valence-band top is the perfect cell's highest level, moved by r²SCAN's step from its k-point to the true top, and the gap of 5.7 eV is HSE06's by our DFT code. These values leave out spin–orbit coupling, which hardly changes the ground state's gap.", "As the Fermi level rises through the gap, the defect's charge goes from +2 to +1, then 0, then −1. (+2/+1) lies 3.41 eV above the valence-band top and 2.29 eV below the conduction-band bottom. (+1/0) lies 4.42 eV above the valence-band top and 1.28 eV below the conduction-band bottom. (0/−1) lies 5.54 eV above the valence-band top and 0.16 eV below the conduction-band bottom.", "Counting from the valence-band top, the study from r²SCAN's energies, in the same gap, has (+2/+1) at 3.37 eV; (+1/0) at 4.43 eV; (0/−1) at 5.41 eV.", "At a charge of +2, its 2 nearest Hf (at first 2.07 Å away) move about 0.3 Å outwards. At a charge of +1, with one unpaired electron and 55% of the atoms' spin on two Hf, its 2 nearest Hf (at first 2.07 Å away) move about 0.15 Å outwards. At a charge of 0, its 2 nearest Hf (at first 2.07 Å away) move by under 0.05 Å on average. At a charge of −1, with one unpaired electron and 69% of the atoms' spin on two Hf, its 2 nearest Hf (at first 2.07 Å away) move about 0.05 Å inwards.", "In the study in r²SCAN, the last electron at a charge of −1 is bound hardly more deeply, if at all, than one that traps itself in the perfect crystal, which gains 0.40 eV with its self-interaction avoided. So it may belong or pass to the host, and that charge may not be stable. HSE06 often makes so wide a gap too narrow, by a few tenths of an eV or, in the widest, by over 2 eV, so levels may lie further from one edge or both than is given, and one just inside the true gap may be missed."]}, "run_times": {"this_property": ["Our DFT code, r²SCAN single point (13 atoms, 48 k-points): 9 s on 4 vCPUs (Intel Xeon Platinum 8375C).", "Our DFT code, HSE06 single point with band energies (13 atoms, 30 k-points, bands at 5 k-points): 1.7 min on 16 vCPUs (Intel Xeon).", "Our DFT code, r²SCAN single point with band energies (13 atoms, 100 k-points, bands at 4 k-points): 18 s on 4 vCPUs (Intel Xeon).", "Our DFT code, r²SCAN DFPT Γ-point phonons, permittivity and Born charges with their ground state (13 atoms, 48 k-points, further k-points of its own for the field's response): 4 s on one H100 GPU.", "pydefect, finite-size charge corrections, 19 runs: 1 to 4 s each on 4 vCPUs, summing to 41 s.", "Its runs, timed or not, include those on the perfect crystal, and the semilocal search for the defect's structures."]}}